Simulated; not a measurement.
{"formula": "MnSn2O2Br2", "space_group": "C2/m", "property": "band gap", "method": {"name": "HSE06, without phonons or spin–orbit coupling, but for the values that name the coupling", "program": "dft", "known_error": "We have no test on such magnets, and in our tests on 44 magnetic insulators of 3d metals HSE06 missed the measured gap by 0.7 eV on average."}, "notes": ["Whether the gap is direct is judged in the zone of the magnetic cell, which is twice as large as the crystal's primitive cell and folds its bands.", "Excitations within a partly filled d shell can absorb light far below this gap.", "That is with the moments along c, and is only an estimate, since a magnet's band edges may be other states in the two methods.", "The remaining notes are on the crystal's structure and ground state.", "r²SCAN+U+rVV10 can choose the wrong magnetic order, or give one to a crystal that really has none."], "values": {"band_gap_eV": 2.76, "gap_type": "indirect", "least_direct_gap_eV": 2.93, "band_gap_with_spin_orbit_eV": 2.74, "sizes_of_the_largest_moments_within_atomic_spheres_μB": {"Mn": 4.16}}, "structure": {"cell": {"a": 12.128, "b": 3.682, "c": 8.159, "beta": 124.89}, "sites": [["Mn", "2a", 0, 0, 0], ["Sn", "4i", 0.1841, 0, 0.7822], ["O", "4i", 0.1932, 0, 0.0565], ["Br", "4i", 0.4194, 0, 0.71]], "relaxed_in": "r²SCAN+U+rVV10 (U = 1.7 eV on Mn)", "starting_structure": "a calculated one from the Alexandria database"}, "ground_state": {"method": "r²SCAN+U+rVV10", "program": "dft", "energy_above_hull_meV_per_atom": 7, "band_gap_eV": 2.27, "band_gap_with_spin_orbit_eV": 2.26, "magnetic_order": "antiferromagnetic"}, "notes_on_the_results": {"notes": ["The gap with spin–orbit coupling is HSE06's, less the 0.02 eV that the coupling takes from the gap in r²SCAN+U+rVV10 on this structure."]}, "run_times": {"this_property": ["HSE06 single point with band energies (14 atoms, 36 k-points, bands at 9 k-points, spin-polarised): 37 s on 16 vCPUs (AMD EPYC).", "PBEsol+U single point (14 atoms, 12 k-points, spin-polarised): 8 s on 4 vCPUs (AMD EPYC).", "HSE06 single point (14 atoms, 36 k-points, spin-polarised): 26 s on 16 vCPUs (AMD EPYC).", "Together these used 17 vCPU-minutes."]}}